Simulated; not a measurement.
{"formula": "Mn2SiO4", "space_group": "Pnma", "property": "vacancy", "of": {"defect": "O vacancy", "site": ["O", "4c", 0.0467, 0.25, 0.7105], "charge": 0}, "method": {"name": "r²SCAN+U (U = 1.7 eV on Mn) supercell, relaxed in a fixed cell", "program": "dft", "known_error": ""}, "notes": ["It is in an antiferromagnetic supercell of 112 atoms that repeats every 11.6 Å.", "With a U, the energy of elemental O has a shift that is fitted to measured formation enthalpies.", "In the compound the chemical potential of O is at most its element's, and wherever it is lower, the vacancy costs less by as much.", "Only the neutral defect was calculated, though in a crystal with a gap a charged one may cost less.", "An element's sites are numbered in the order in which the structure lists them.", "The remaining notes are on the crystal's structure and ground state.", "In our tests on oxides of divalent Mn or Ni, the gap in r²SCAN with a U was mostly too narrow, by up to 1.8 eV.", "r²SCAN+U can choose the wrong magnetic order, or give one to a crystal that really has none."], "caution": "Some of these results are doubtful; see the notes after them.", "structure": {"cell": {"a": 10.586, "b": 6.273, "c": 4.903}, "sites": [["Mn", "4a", 0, 0, 0], ["Mn", "4c", 0.219, 0.25, 0.486], ["Si", "4c", 0.4034, 0.25, 0.9269], ["O", "4c", 0.0467, 0.25, 0.7105], ["O", "4c", 0.4063, 0.25, 0.2575], ["O", "8d", 0.164, 0.5415, 0.2867]], "relaxed_in": "r²SCAN+U (U = 1.7 eV on Mn)", "starting_structure": "a measured one from the Crystallography Open Database"}, "values": {"formation_energy_with_its_atom_put_in_its_element_eV": 5.83, "element_as": "O₂'s fitted energy", "change_of_net_moment_muB": 0.0}, "ground_state": {"method": "r²SCAN+U", "program": "dft", "energy_above_hull_meV_per_atom": 0, "magnetic_order": "antiferromagnetic"}, "notes_on_the_results": {"notes": ["Of the sites that DFT relaxed, the cheapest is O1.", "Relaxing moves the nearest atom, Si, by 0.18 Å inwards.", "The crystal's gap in r²SCAN+U is 2.80 eV, and the vacancy leaves 1.0 electrons in it, about 0.6 eV above the valence band. Further filled levels lie up to about 0.3 eV above the valence band.", "Taken as a simple anion's, the vacancy frees two electrons. A U can hold them on single atoms, so relaxations were started with them on chosen atoms, and with none chosen. In the lowest, no single atom with a U takes up much of them. Every start ended in that state. Other placements may be lower.", "A learned potential (PET-OMat) gave DFT its first guesses, and found no other low minimum by pushing the atoms around this vacancy. Also relaxed: O3, 0.03 eV higher (its largest move is Si's 0.21 Å and its highest filled level lies about 0.6 eV above the valence band); O2, 0.05 eV higher (its largest move is Si's 0.17 Å and its highest filled level lies about 0.5 eV above the valence band)."]}, "run_times": {"this_property": ["The learned potential PET-OMat, relaxations of a supercell with a vacancy (111 atoms, 3 defect positions): 1.8 min on 16 vCPUs (AMD EPYC).", "r²SCAN+U relaxation in a fixed cell, 3 runs (111 atoms, 4 k-points, spin-polarised): from 6 s (6 steps) to 7 s (5 steps) on one H100 GPU, summing to 19 s.", "r²SCAN+U relaxation in a fixed cell, 7 runs (4 k-points, spin-polarised): from 51 s (111 atoms, 4 steps) to 97 s (111 atoms, 6 steps) on 16 vCPUs, summing to 8.2 min.", "r²SCAN+U single point, 3 runs (spin-polarised): from 14 s (28 atoms, 16 k-points) to 4.8 min (111 atoms, 16 k-points) on 4 vCPUs, summing to 5.8 min.", "r²SCAN+U single point, 2 runs (111 atoms, 16 k-points, spin-polarised): 2.6 to 5.0 min each on 16 vCPUs (Intel Xeon).", "Together these used 5.1 vCPU-hours and 19 s of an H100.", "Its runs, timed or not, include those on the perfect crystal, but not any shared ones behind its element's energy."]}}